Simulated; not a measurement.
{"formula": "TiNb2O7", "space_group": "Cm", "property": "Seebeck coefficient against doping and temperature", "of": {"carriers": "holes"}, "method": {"name": "Boltzmann equation at a constant relaxation time, on HSE06's bands with spin–orbit coupling, as our own script fitted them to its levels and r²SCAN's", "program": "The DFT code and BoltzTraP2 26.3.1", "known_error": "In our only tests with gaps over 1 eV in r²SCAN, on three oxides and TiCoSb, whose gaps reach 2.2 eV, it fell short of all 14 measured coefficients, typically by a third. Our checks add no k-points between the lines that a note describes, so a value can occasionally be off by several times what they show, above all where many bands cross near an edge, as in a supercell."}, "notes": ["Each mass is that of one parabolic band with as many holes and the same conductivity or Seebeck coefficient.", "While one sign of carrier conducts, the coefficient depends on how the relaxation time changes with energy, and not on its length. The second set of values has scattering in proportion to the density of states, which in doped crystals missed measurements by more, nearly always falling short, and sometimes had the wrong sign.", "The highest power factor is sought among the dopings of 10¹⁷ to 10²¹ per cm³ that give the coefficient the carriers' own sign, and leave the Fermi level within 0.5 eV of the gap.", "Doping only moves the Fermi level in the static crystal's bands, which is crude at 10²¹ per cm³. Phonon drag and polarons are left out, and whether the crystal can be so doped or so heated isn't calculated.", "The remaining notes are on the crystal's structure and ground state.", "The gap in r²SCAN is typically 20 to 30% too narrow, by our tests."], "caution": "Some of these results are doubtful; see the notes after them.", "structure": {"cell": {"a": 20.558, "b": 3.809, "c": 11.908, "beta": 120.61}, "sites": [["Ti", "2a", 0, 0, 0], ["Ti", "2a", 0.2161, 0, 0.728], ["Ti", "2a", 0.5937, 0, 0.725], ["Nb", "2a", 0.1106, 0, 0.3647], ["Nb", "2a", 0.1772, 0, 0.9891], ["Nb", "2a", 0.2931, 0, 0.3643], ["Nb", "2a", 0.3684, 0, 0.9897], ["Nb", "2a", 0.4126, 0, 0.7351], ["Nb", "2a", 0.4772, 0, 0.3646], ["O", "2a", 0.0013, 0, 0.3614], ["O", "2a", 0.0431, 0, 0.1683], ["O", "2a", 0.0839, 0, 0.9817], ["O", "2a", 0.1198, 0, 0.7646], ["O", "2a", 0.1669, 0, 0.5494], ["O", "2a", 0.193, 0, 0.3443], ["O", "2a", 0.2432, 0, 0.163], ["O", "2a", 0.2675, 0, 0.9433], ["O", "2a", 0.3165, 0, 0.7797], ["O", "2a", 0.3437, 0, 0.5578], ["O", "2a", 0.3922, 0, 0.3744], ["O", "2a", 0.4184, 0, 0.17], ["O", "2a", 0.4667, 0, 0.9569], ["O", "2a", 0.5035, 0, 0.7405], ["O", "2a", 0.5424, 0, 0.5525], ["O", "2a", 0.5832, 0, 0.3574], ["O", "2a", 0.6654, 0, 0.9398], ["O", "2a", 0.6946, 0, 0.7358], ["O", "2a", 0.7924, 0, 0.356], ["O", "2a", 0.8907, 0, 0.9834], ["O", "2a", 0.9214, 0, 0.7829]], "relaxed_in": "r²SCAN", "starting_structure": "a calculated one from the Materials Project"}, "values": {"net_doping_per_cm3": [1e+18, 1e+19, 1e+20, 1e+21], "seebeck_coefficient_microvolt_per_K": {"300 K": [712, 513, 313, 102], "600 K": [741, 543, 343, 135], "900 K": [766, 568, 369, 167]}, "seebeck_coefficient_with_scattering_by_density_of_states_microvolt_per_K": {"300 K": [750, 552, 352, 132], "600 K": [758, 559, 359, 140], "900 K": [762, 563, 363, 151]}, "seebeck_coefficient_by_axis_microvolt_per_K": {"best conducting": {"300 K": [713, 514, 314, 101], "600 K": [736, 537, 338, 126], "900 K": [754, 556, 357, 152]}, "second": {"300 K": [711, 513, 314, 118], "600 K": [796, 597, 400, 210], "900 K": [835, 636, 438, 238]}, "third": {"300 K": [668, 470, 269, null], "600 K": [null, null, null, null], "900 K": [870, 672, 476, 304]}}, "conductivity_over_relaxation_time_1e18_per_ohm_m_s": {"300 K": [0.0024, 0.024, 0.24, 2.3], "600 K": [0.0022, 0.022, 0.22, 2.1], "900 K": [0.002, 0.02, 0.2, 1.8]}, "conductivity_over_relaxation_time_by_axis_1e18_per_ohm_m_s": {"best conducting": {"300 K": [0.0065, 0.065, 0.65, 6.4], "600 K": [0.006, 0.06, 0.59, 5.6], "900 K": [0.0051, 0.051, 0.51, 4.6]}, "second": {"300 K": [0.0005, 0.005, 0.05, 0.48], "600 K": [0.00057, 0.0057, 0.057, 0.64], "900 K": [0.00069, 0.0069, 0.069, 0.76]}, "third": {"300 K": [0.00015, 0.0015, 0.014, null], "600 K": [null, null, null, null], "900 K": [0.00013, 0.0013, 0.013, 0.14]}}, "fermi_level_below_the_valence_band_top_eV": {"300 K": [-0.17, -0.11, -0.05, 0.03], "600 K": [-0.37, -0.25, -0.13, 0.02], "900 K": [-0.58, -0.4, -0.22, -0.01]}, "conductivity_mass_in_electron_masses": {"300 K": [12, 12, 12, 12], "600 K": [13, 13, 13, 13], "900 K": [14, 14, 14, 15]}, "seebeck_mass_in_electron_masses": {"300 K": [5.4, 5.4, 5.3, 3.7], "600 K": [3.4, 3.4, 3.3, 2.6], "900 K": [2.8, 2.8, 2.7, 2.4]}, "highest_power_factor_over_relaxation_time_1e10_W_per_m_K2_s": {"300 K": 3.4, "600 K": 4.3, "900 K": 5.2}, "doping_at_that_power_factor_per_cm3": {"300 K": 4e+20, "600 K": 6e+20, "900 K": 8e+20}, "seebeck_coefficient_at_that_power_factor_microvolt_per_K": {"300 K": 190, "600 K": 189, "900 K": 188}, "gap_of_these_bands_eV": 3.54}, "ground_state": {"method": "r²SCAN", "program": "dft", "energy_above_hull_meV_per_atom": 9, "magnetic_order": "none"}, "notes_on_the_results": {"notes": ["The holes are so heavy that they may hop rather than move in bands, which the calculation assumes.", "The bands are r²SCAN's, corrected by a fit to HSE06's own levels at 36 k-points. Near the edges the fit misses a point that is left out of it by about 3 meV, on average.", "The bands have a gap of 3.54 eV, against a gap of 2.52 eV in r²SCAN with spin–orbit coupling.", "Within 0.3 eV of their top, the valence bands have maxima at the zone-boundary point k = (0.5, 0.5, −0.5) (one valley) and at the zone-boundary point k = (0.5, 0.5, −0.5) (one valley, 0.23 eV lower). Here k is in the reciprocal axes of the conventional cell. Valleys with a barrier of under 15 meV between them count as one. Where two bands cross, the interpolation can make the crossing look like a valley.", "The sums count the calculated bands' states within 1.2 eV of the band edges, with BoltzTraP2's limit on the Fermi function's argument (fd._FD_XMAX) set to 60. For the second set, our script finds the mean squared velocity at each energy in bins of 0.005 meV, on up to eight randomly shifted k-meshes.", "BoltzTraP2 interpolated the bands from 234 k-points that symmetry leaves distinct, and misses further points near the edges by about 1 meV. The crystal's lattice planes lie up to 10.2 Å apart, so each k-point near a band edge was put on a line of 12 across the zone, at right angles to those planes. As a check, the sums were repeated with lines of half as many, and with a Fourier series that is smoother from one line to the next, each time with other random shifts. That changes the given tables of Seebeck coefficients and conductivities by 2% or less, with a coefficient's size taken as at least 86 μV/K and at most 500. The values along an axis are null wherever it conducts under 2% as well as the best, since the fit's errors of a few meV can exceed the bands' own dispersion along it.", "The values without an axis are for grains of all orientations side by side. In so low a symmetry the axes are the conductivity's principal ones, which are found anew at each doping and temperature. It can conduct under 5% as well along the third as it does at best, so the coefficient there is of little use."]}, "run_times": {"this_property": ["r²SCAN+SOC single point with band energies, 5 runs (30 atoms, 24 k-points): from 32 s (bands at 6 k-points) to 2.7 min (bands at 41 k-points) on 16 vCPUs (Intel Xeon), summing to 6.8 min.", "Gaussian-process model of a hybrid's correction to the bands, 3 runs: 1 to 2 s each on 4 vCPUs (AMD EPYC), summing to 5 s.", "HSE06+SOC single point with band energies, 5 runs (30 atoms, 12 k-points, bands at 6 k-points, light settings): 3.4 to 4.8 min each on 32 vCPUs (Intel Xeon), summing to 20 min.", "r²SCAN+SOC single point with band energies, 3 runs (30 atoms, 24 k-points, bands at 52 k-points): 3.1 to 4.6 min each on 16 vCPUs (Intel Xeon), summing to 11 min.", "BoltzTraP2, band interpolation and Boltzmann transport, 3 runs (30 atoms, 44 bands): from 56 s (234 irreducible k-points) to 58 s (135 irreducible k-points) on 4 vCPUs (Intel Xeon), summing to 2.9 min.", "BoltzTraP2, band interpolation and search for valleys (30 atoms, 44 bands, 84 irreducible k-points): 7 s on 4 vCPUs (Intel Xeon).", "Together these used 16 vCPU-hours."]}}